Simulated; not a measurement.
{"material": "In(101) on B₂O₃(01−11) (trigonal boria structure)", "family": "metal films on oxides and halides", "design": {"metal": "In(101)", "substrate": "B2O3(01-11)"}, "interface": "In(101) on B₂O₃(01−11) (trigonal boria structure)", "metal_structure": "body-centred tetragonal", "model": "A clean film on a clean face, at 0 K. It is strained to a common cell with at least six of its atoms to a layer, and never to a smaller one or a multiple of that, even where the two lattices match, so it usually meets the face at many different sites. The work of adhesion is the work to part them, or twice the metal's surface energy if that is less. The contact angle follows from it by the Young–Dupré equation.", "method": "r²SCAN+rVV10 with PAW, in the DFT code. The learned potential PET-MAD searched for the face's reconstruction and the film's placing, and DFT relaxed the lowest that it found, with the ceramic's lower half held and the film's outer layers rigid. There is no dipole correction. Each material's crystal, the ceramic's surface energy and the metal's were calculated once beforehand, and aren't among this design's timed runs. The crystals are from the DFT code, and a surface energy whose method isn't given above is from the DFT code.", "check_against_measurements": {"summary": "The work of adhesion was compared with published wetting, mostly read at second hand (Harding 1970, Ogino 1973, Li 1992, Gladkikh 2015, and others). Nearly all is of liquid drops, whose works were divided by 0.78, the median ratio of the liquids' measured tensions to the calculated surface energies. On 46 pairs, changes were 0.73 J/m² off, against 0.84 for predicting none, but changes of substrate alone were no better than predicting none, and Fe, Co and Ni on silica came out about 1 J/m² too low. So the least change is supported only for a change of metal. A single contact angle, fitted to all pairs, does better, at 0.60. Pairs that reacted in the laboratory were left out, though some are allowed here, such as Ti on MgO. The angle was not scored, and the height and the barrier are unchecked. Three pairs that were found later, on Y₂O₃ and BaTiO₃, were missed by 0.4 to 0.6 J/m², and leave those figures nearly as they are. Only 16 of the listed crystals were compared, so the rest are unchecked, as are films of Sb, Bi and compounds.", "properties": {"work of adhesion": {"bar": "missed, with an error in a change of 0.73 J/m² where at most 0.45 was allowed, and 73% of signs right where 80% were needed", "least_change_taken_as_resolved": "0.8 J/m²"}}, "failed": {"a work of adhesion's change between two substrates": "an error in a change of 0.68 J/m², against a bar of 0.45 and 0.60 for predicting no change"}}, "work_of_adhesion_J_per_m2": 0.25, "work_to_part_J_per_m2": 0.25, "work_to_part_before_sides_relax_J_per_m2": 0.25, "work_to_part_by_PET_MAD_J_per_m2": 0.11, "given_back_as_sides_relax_J_per_m2": {"film": 0.0, "ceramic": 0.0}, "contact_angle_degrees": 122, "metal_surface_energy_J_per_m2": 0.52, "ceramic_surface_energy_mean_of_both_faces_J_per_m2": 0.57, "first_layer_above_highest_ceramic_atom_angstrom": 2.92, "first_layer_to_nearest_ceramic_atom": {"In–O": {"least_angstrom": 3.02, "mean_angstrom": 3.51, "film_atoms": 8, "film_atoms_near_the_least": 3, "near_means_within_angstrom": 0.35}, "In–B": {"least_angstrom": 3.56, "mean_angstrom": 3.94, "film_atoms": 8, "film_atoms_near_the_least": 4, "near_means_within_angstrom": 0.35}}, "in_the_top_angstrom_of_a_cell_of_the_bare_face": "4 O and 3 B", "area_angstrom2": 78.1, "film_principal_strains": [0.0518, -0.0226], "angle_as_laid_between_film_shortest_in_plane_bond_and_face_shortest_repeat_degrees": 20.8, "k_mesh": [3, 3, 1], "electron_barrier_with_HSE06_edges_eV": 2.55, "ceramic_HSE06_gap_on_its_mesh_eV": 8.52, "barrier_range_over_the_middle_atoms_eV": 0.3, "barrier_definition": "The bulk's HSE06 conduction edge, lined up on the electrostatic potential at the slab's middle atoms, less the slab's r²SCAN+rVV10 Fermi level. The range is the span of those atoms' line-ups. That span is between single sites of a thin, relaxed slab, and isn't the mean's error. In 173 test designs the innermost atoms alone moved the mean by at most about 0.25 eV.", "crystals": ["B₂O₃ is indexed in P3121, with a = 4.324 Å, c = 8.221 Å, as DFT relaxed it. It started from the Crystallography Open Database's entry 1510796, which PET-MAD relaxed first."], "structure_relaxed_by_PET_MAD": {"cell_angstrom": [[-8.648, 0.0, 0.0], [-2.162, -9.034, 0.0], [0.0, 0.0, 31.421]], "elements": ["O", "O", "B", "B", "O", "O", "O", "O", "B", "B", "O", "O", "B", "B", "O", "O", "B", "B", "O", "O", "B", "B", "O", "O", "O", "O", "B", "B", "O", "O", "O", "O", "B", "B", "O", "O", "O", "O", "B", "B", "O", "O", "B", "B", "O", "O", "B", "B", "O", "O", "B", "B", "O", "O", "O", "O", "B", "B", "O", "O", "O", "O", "B", "B", "O", "O", "O", "O", "B", "B", "O", "O", "B", "B", "O", "O", "B", "B", "O", "O", "B", "B", "O", "O", "O", "O", "B", "B", "O", "O", "In", "In", "In", "In", "In", "In", "In", "In", "In", "In", "In", "In", "In", "In", "In", "In", "In", "In", "In", "In", "In", "In", "In", "In", "In", "In", "In", "In", "In", "In", "In", "In"], "positions_angstrom": [[-4.714, -7.38, 5.5], [-9.038, -7.38, 5.5], [-4.133, -8.528, 5.929], [-8.457, -8.528, 5.929], [-6.943, -0.705, 5.776], [-2.619, -0.705, 5.776], [-6.168, -5.652, 6.043], [-1.844, -5.652, 6.043], [-5.274, -6.573, 6.46], [-9.598, -6.573, 6.46], [-3.696, -4.31, 6.381], [-8.02, -4.31, 6.381], [-6.655, -4.462, 6.436], [-2.331, -4.462, 6.436], [-3.024, -8.466, 6.755], [-7.348, -8.466, 6.755], [-4.484, -3.27, 6.763], [-8.808, -3.27, 6.763], [-5.856, -3.382, 6.752], [-1.533, -3.382, 6.752], [-7.208, -1.299, 6.985], [-2.884, -1.299, 6.985], [-3.982, -2.08, 7.182], [-8.306, -2.08, 7.182], [-4.968, -6.821, 7.79], [-9.291, -6.821, 7.79], [-3.332, -8.99, 7.98], [-7.656, -8.99, 7.98], [-6.537, -0.85, 8.108], [-2.213, -0.85, 8.108], [-6.629, -5.603, 8.932], [-2.305, -5.603, 8.932], [-5.557, -6.456, 8.971], [-9.881, -6.456, 8.971], [-2.628, -8.581, 9.068], [-6.951, -8.581, 9.068], [-3.997, -4.143, 9.532], [-8.321, -4.143, 9.532], [-7.285, -4.939, 9.93], [-2.962, -4.939, 9.93], [-5.85, -2.801, 9.938], [-1.526, -2.801, 9.938], [-4.488, -2.956, 9.995], [-8.811, -2.956, 9.995], [-4.977, -6.872, 10.154], [-9.301, -6.872, 10.154], [-6.649, -1.737, 10.258], [-2.325, -1.736, 10.256], [-8.011, -1.895, 10.338], [-3.688, -1.893, 10.336], [-2.927, -8.842, 10.384], [-7.251, -8.842, 10.384], [-6.142, -0.578, 10.793], [-1.817, -0.579, 10.794], [-6.945, -5.151, 11.246], [-2.623, -5.154, 11.246], [-5.53, -7.322, 11.328], [-9.854, -7.321, 11.326], [-6.586, -8.187, 11.388], [-2.261, -8.186, 11.388], [-4.353, -3.845, 12.237], [-8.678, -3.846, 12.244], [-3.318, -4.752, 12.328], [-7.639, -4.749, 12.327], [-4.945, -6.959, 12.528], [-9.264, -6.955, 12.525], [-6.122, -2.644, 13.196], [-1.8, -2.652, 13.215], [-5.019, -3.421, 13.361], [-9.342, -3.426, 13.37], [-7.99, -1.336, 13.603], [-3.667, -1.333, 13.59], [-6.617, -1.451, 13.601], [-2.294, -1.451, 13.598], [-7.322, -5.298, 13.55], [-3.005, -5.296, 13.553], [-4.466, -0.262, 13.91], [-0.144, -0.261, 13.908], [-5.827, -0.414, 13.998], [-1.505, -0.414, 13.99], [-5.244, -7.195, 13.846], [-9.566, -7.201, 13.839], [-6.137, -8.104, 14.316], [-10.468, -8.098, 14.299], [-4.75, -4.033, 14.572], [-9.067, -4.047, 14.578], [-4.1, -5.24, 14.382], [-8.413, -5.249, 14.38], [-4.679, -6.39, 14.824], [-8.981, -6.407, 14.823], [-8.93, -7.008, 17.73], [-11.622, -9.278, 17.943], [-11.292, -12.625, 17.854], [-14.566, -8.054, 17.679], [-14.272, -11.509, 17.972], [-14.014, -14.916, 18.043], [-8.604, -10.358, 17.992], [-16.964, -13.723, 17.938], [-7.86, -8.712, 20.593], [-10.599, -11.025, 20.624], [-10.332, -14.422, 20.57], [-13.57, -9.839, 20.606], [-13.26, -13.245, 20.636], [-10.84, -7.638, 20.626], [-16.26, -12.146, 20.642], [-16.026, -15.559, 20.595], [-7.301, -7.074, 23.222], [-10.003, -9.333, 23.222], [-9.733, -12.721, 23.222], [-12.976, -8.204, 23.222], [-12.705, -11.592, 23.222], [-12.435, -14.979, 23.222], [-15.678, -10.462, 23.222], [-15.408, -13.85, 23.222], [-9.271, -7.634, 25.922], [-11.974, -9.892, 25.922], [-11.703, -13.28, 25.922], [-14.946, -8.763, 25.922], [-14.676, -12.151, 25.922], [-14.406, -15.539, 25.922], [-9.001, -11.022, 25.922], [-17.378, -14.409, 25.922]]}, "structure_relaxed_by_DFT": {"cell_angstrom": [[-8.648, 0.0, 0.0], [-2.162, -9.034, 0.0], [0.0, 0.0, 31.421]], "elements": ["O", "O", "B", "B", "O", "O", "O", "O", "B", "B", "O", "O", "B", "B", "O", "O", "B", "B", "O", "O", "B", "B", "O", "O", "O", "O", "B", "B", "O", "O", "O", "O", "B", "B", "O", "O", "O", "O", "B", "B", "O", "O", "B", "B", "O", "O", "B", "B", "O", "O", "B", "B", "O", "O", "O", "O", "B", "B", "O", "O", "O", "O", "B", "B", "O", "O", "O", "O", "B", "B", "O", "O", "B", "B", "O", "O", "B", "B", "O", "O", "B", "B", "O", "O", "O", "O", "B", "B", "O", "O", "In", "In", "In", "In", "In", "In", "In", "In", "In", "In", "In", "In", "In", "In", "In", "In", "In", "In", "In", "In", "In", "In", "In", "In", "In", "In", "In", "In", "In", "In", "In", "In"], "positions_angstrom": [[-4.714, -7.38, 5.5], [-9.038, -7.38, 5.5], [-4.133, -8.528, 5.929], [-8.457, -8.528, 5.929], [-6.943, -0.705, 5.776], [-2.619, -0.705, 5.776], [-6.168, -5.652, 6.043], [-1.844, -5.652, 6.043], [-5.274, -6.573, 6.46], [-9.598, -6.573, 6.46], [-3.696, -4.31, 6.381], [-8.02, -4.31, 6.381], [-6.655, -4.462, 6.436], [-2.331, -4.462, 6.436], [-3.024, -8.466, 6.755], [-7.348, -8.466, 6.755], [-4.484, -3.27, 6.763], [-8.808, -3.27, 6.763], [-5.856, -3.382, 6.752], [-1.533, -3.382, 6.752], [-7.208, -1.299, 6.985], [-2.884, -1.299, 6.985], [-3.982, -2.08, 7.182], [-8.306, -2.08, 7.182], [-4.968, -6.821, 7.79], [-9.291, -6.821, 7.79], [-3.332, -8.99, 7.98], [-7.656, -8.99, 7.98], [-6.537, -0.85, 8.108], [-2.213, -0.85, 8.108], [-6.629, -5.603, 8.932], [-2.305, -5.603, 8.932], [-5.557, -6.456, 8.971], [-9.881, -6.456, 8.971], [-2.628, -8.581, 9.068], [-6.951, -8.581, 9.068], [-3.997, -4.143, 9.532], [-8.321, -4.143, 9.532], [-7.285, -4.939, 9.93], [-2.962, -4.939, 9.93], [-5.85, -2.801, 9.938], [-1.526, -2.801, 9.938], [-4.488, -2.956, 9.995], [-8.811, -2.956, 9.995], [-4.977, -6.872, 10.154], [-9.301, -6.872, 10.154], [-6.648, -1.736, 10.268], [-2.324, -1.736, 10.268], [-8.013, -1.885, 10.315], [-3.689, -1.885, 10.315], [-2.931, -8.833, 10.392], [-7.256, -8.833, 10.391], [-6.146, -0.573, 10.787], [-1.822, -0.574, 10.787], [-6.946, -5.155, 11.238], [-2.624, -5.157, 11.24], [-5.538, -7.302, 11.335], [-9.862, -7.299, 11.336], [-6.595, -8.171, 11.385], [-2.27, -8.171, 11.386], [-4.353, -3.828, 12.2], [-8.675, -3.826, 12.199], [-3.32, -4.733, 12.328], [-7.64, -4.729, 12.325], [-4.946, -6.926, 12.511], [-9.273, -6.921, 12.514], [-6.132, -2.61, 13.131], [-1.806, -2.609, 13.135], [-5.031, -3.389, 13.324], [-9.353, -3.387, 13.323], [-8.009, -1.318, 13.586], [-3.684, -1.319, 13.587], [-6.635, -1.431, 13.576], [-2.31, -1.428, 13.577], [-7.327, -5.258, 13.548], [-3.009, -5.259, 13.552], [-4.484, -0.24, 13.899], [-0.158, -0.237, 13.904], [-5.848, -0.389, 13.959], [-1.523, -0.386, 13.961], [-5.26, -7.163, 13.836], [-9.581, -7.164, 13.84], [-6.163, -8.073, 14.264], [-10.482, -8.072, 14.272], [-4.774, -3.992, 14.528], [-9.094, -3.997, 14.525], [-4.112, -5.198, 14.386], [-8.425, -5.198, 14.383], [-4.705, -6.352, 14.794], [-9.01, -6.356, 14.798], [-9.087, -6.943, 17.755], [-11.797, -9.145, 17.7], [-11.525, -12.552, 17.734], [-14.76, -8.032, 17.69], [-14.488, -11.415, 17.687], [-14.172, -14.791, 17.816], [-8.816, -10.3, 17.666], [-17.187, -13.722, 17.674], [-7.976, -8.769, 20.332], [-10.657, -10.966, 20.318], [-10.39, -14.373, 20.345], [-13.652, -9.873, 20.325], [-13.37, -13.236, 20.374], [-10.958, -7.623, 20.357], [-16.36, -12.143, 20.3], [-16.098, -15.528, 20.337], [-7.179, -7.093, 22.891], [-9.881, -9.352, 22.891], [-9.611, -12.739, 22.891], [-12.854, -8.222, 22.891], [-12.584, -11.61, 22.891], [-12.313, -14.998, 22.891], [-15.556, -10.481, 22.891], [-15.286, -13.869, 22.891], [-9.149, -7.652, 25.59], [-11.852, -9.911, 25.59], [-11.581, -13.299, 25.59], [-14.824, -8.782, 25.59], [-14.554, -12.169, 25.59], [-14.284, -15.557, 25.59], [-8.879, -11.04, 25.59], [-17.256, -14.428, 25.59]]}, "run_times": ["search of a film's placings with PET-MAD (122 atoms): 69 s on 16 vCPUs (AMD EPYC).", "r²SCAN+rVV10 relaxation of a slab, 5 runs (32 to 122 atoms): 24 to 338 s each on 16 vCPUs (AMD EPYC, Intel Xeon).", "r²SCAN+rVV10 relaxation of a joined cell (122 atoms): 191 s on 16 vCPUs (AMD EPYC).", "r²SCAN+rVV10 relaxation of a bare slab, 2 runs (90 atoms): 55 to 96 s each on 16 vCPUs (AMD EPYC, Intel Xeon).", "r²SCAN+rVV10 relaxation of a bare film in the DFT code, 2 runs (32 atoms): 67 to 115 s each on 16 vCPUs (AMD EPYC, Intel Xeon).", "r²SCAN+rVV10 single point of a crystal (15 atoms): 7 s on 16 vCPUs (Intel Xeon).", "HSE06 single point of a crystal (15 atoms): 15 s on 16 vCPUs (AMD EPYC).", "r²SCAN+rVV10 single point of a joined cell (122 atoms): 86 s on 16 vCPUs (Intel Xeon)."]}